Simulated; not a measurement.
{"formula": "La2MgNi3Sb4", "space_group": "P-4m2", "property": "Bader charges", "method": {"name": "r²SCAN, with Bader's analysis of the density", "program": "our DFT code", "known_error": "In our tests on over 100 crystals, our DFT code's and VASP's mean charges of an element differed by 0.01 e in the median, and by about 0.3 e at most, in perchlorates, where our DFT code's match a calculation with all the electrons."}, "notes": ["Sites are numbered by element in the order of the structure's list, and are given only where an element's atoms differ by 0.05 e or more.", "A Bader charge is not an oxidation state: in a salt it's usually smaller, and in an alloy it also counts how the atoms share the space.", "Our own script averages the atoms' charges, and gives any maximum of the density on a bond between two like atoms of a non-metal or metalloid to those atoms.", "Electrons between the atoms, as in an electride, count as an atom's unless the density has a maximum there.", "The values leave out spin–orbit coupling."], "structure": {"cell": {"a": 4.528, "c": 10.542}, "sites": [["La", "2g", 0, 0.5, 0.2597], ["Mg", "1a", 0, 0, 0], ["Ni", "1b", 0.5, 0.5, 0], ["Ni", "2g", 0, 0.5, 0.6125], ["Sb", "1c", 0.5, 0.5, 0.5], ["Sb", "1d", 0, 0, 0.5], ["Sb", "2g", 0, 0.5, 0.8536]], "relaxed_in": "r²SCAN", "starting_structure": "a calculated one from the Alexandria database"}, "values": {"mean_charges_e": {"La": 1.52, "Mg": 1.57, "Ni": -0.42, "Sb": -0.83}, "charges_of_unlike_sites_e": {"Sb1": -0.28, "Sb2": -0.27, "Sb3": -1.39}, "mean_basin_volumes_Å3": {"La": 23.1, "Mg": 6.3, "Ni": 16.3, "Sb": 28.7}}, "ground_state": {"method": "r²SCAN", "program": "our DFT code", "energy_above_hull_meV_per_atom": 90, "magnetic_order": "none"}, "run_times": {"this_property": ["Our DFT code, r²SCAN single point with Bader charges (10 atoms, 384 k-points): 78 s on 4 vCPUs (Intel Xeon)."]}}